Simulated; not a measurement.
{"formula": "Cs3SrMn2Cl9", "space_group": "P-3m1", "property": "refractive index and optical absorption", "method": {"name": "r²SCAN+U+rVV10 by independent particles, moved to HSE06's gap, without excitons, local fields, phonons or spin–orbit coupling", "program": "dft", "known_error": "We have no test on magnets, and in our tests on 54 other crystals with direct gaps over 1.2 eV, it missed the refractive index measured below the gap by 3% on average."}, "notes": ["In a magnet one shift for all transitions is crude, and those within an ion's own shell, which colour many such crystals, are missing.", "The onsets share the error of HSE06's gap. We have no test on such salts of divalent manganese, and in our tests on ten ionic halides without moments, to which it gave 4 to 6 eV, HSE06 was 1.1 to 2.6 eV narrower than the measured band gap.", "The remaining notes are on the crystal's structure and ground state.", "In our tests on five chlorides and bromides, the gap in r²SCAN with a U was up to 1.5 eV too narrow.", "r²SCAN+U+rVV10 can choose the wrong magnetic order, or give one to a crystal that really has none."], "values": {"refractive_index_at_long_wavelengths": 1.72, "electronic_permittivity": 2.95, "refractive_index_at_589_nm": 1.74, "birefringence_at_long_wavelengths": 0.0, "birefringence_at_589_nm": 0.0, "abbe_number": 44, "onset_of_direct_absorption_at_1_per_μm_eV": 5.86, "onset_above_band_gap_eV": 0.04, "onset_of_direct_absorption_at_10_per_μm_eV": 6.17, "direct_absorption_at_589_nm_per_μm": 0, "efficiency_of_an_ideal_solar_cell_0.5_μm_thick_by_direct_absorption_percent": 0.0}, "structure": {"cell": {"a": 7.417, "c": 9.138}, "sites": [["Cs", "1a", 0, 0, 0], ["Cs", "2d", "1/3", "2/3", 0.3273], ["Sr", "1b", 0, 0, 0.5], ["Mn", "2d", "1/3", "2/3", 0.8456], ["Cl", "3e", 0.5, 0, 0], ["Cl", "6i", 0.1758, 0.8242, 0.682]], "relaxed_in": "r²SCAN+U+rVV10 (U = 1.7 eV on Mn)", "starting_structure": "a calculated one from the Alexandria database"}, "ground_state": {"method": "r²SCAN+U+rVV10", "program": "dft", "energy_above_hull_meV_per_atom": 13, "magnetic_order": "antiferromagnetic"}, "notes_on_the_results": {"notes": ["Every transition is moved up by 0.88 eV, which makes the least direct gap 5.86 eV, as in HSE06. The band gap in HSE06 is 5.82 eV, and without phonons nothing is absorbed between the two.", "The transition across r²SCAN+U+rVV10's least direct gap, at A, is weak: its Kane energy 2|p|²/m is 0.24 eV, as a mean over polarisations (0.36 across c and 0.00 along c). That is summed over the 2 transitions within about 0.03 eV of the lowest. The first transition at that point whose mean Kane energy is 1 eV or more lies 0.70 eV higher.", "The polarisations' onsets lie close together: their spread, from where one reaches 1 per μm to where all do, is 0.07 eV.", "Up to 13 eV, the mean ε₂, smoothed by 0.1 eV, has peaks of 0.50 at 6.2 eV, 2.9 at 7.0 eV, 5.0 at 8.7 eV and 3.7 at 10.2 eV."]}, "run_times": {"this_property": ["HSE06 single point with band energies (15 atoms, 18 k-points, bands at 2 k-points, spin-polarised): 25 s on 16 vCPUs (AMD EPYC).", "r²SCAN+U+rVV10 single point with independent-particle optics (15 atoms, 100 k-points, 157 bands, k·p interpolation between the k-points, spin-polarised): 2.7 min on 16 vCPUs (Intel Xeon).", "r²SCAN+U+rVV10 single point with independent-particle optics (15 atoms, 100 k-points, 1 k-point for the optics, 58 empty bands, spin-polarised): 54 s on 16 vCPUs (Intel Xeon).", "Together these used 65 vCPU-minutes."]}}